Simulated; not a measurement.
{"step": "MoH2Cp2* → MoH2(cyclo[CCHCHCHCH])(Cp)* + H*", "covered_by": "H*, 8 in the cell, or 4.6 a nm²", "abbreviations": {"Cp": "cyclopentadienyl, C5H5"}, "face": "Mo(110)", "about": "Part of a network of reactions for the thermal atomic layer deposition of Mo on itself. The slab was cut from the crystal at rev-vdW-DF2's lattice (a = 3.149 Å), and is 6.7 Å thick, with its lowest 50% of atoms held. In rev-vdW-DF2's tests of this slab with Cl, CO and an adatom, a finer k-mesh than the energies' moved an energy of adsorption by up to 0.03 eV (1.5%), a wider cell (where the site was the same) by 0.02 eV (0.8%), and more held layers by 0.02 eV (0.9%), where the percentages are of those energies' mean size. ", "method": "Plane-wave PAW DFT in our DFT code. rev-vdW-DF2 made the structures and vibrations, from starts that learned potentials proposed, and r²SCAN+rVV10, optB88-vdW and RPBE are single points on those structures. optB88-vdW is close kin to rev-vdW-DF2, so their agreement shows little. RPBE has no dispersion, so it binds large fragments too weakly, to the slab and to each other. A star marks what is adsorbed. Energies are electronic, with no zero-point energy unless they say so. PET-MAD ran with D3 dispersion. The slab is Mo100, with its lowest 50 atoms held, in a cell of 1.75 nm² by 25 Å, with a dipole correction. Its k-mesh is 2×2 shifted for structures and 3×3 for energies, which are extrapolated from a Gaussian smearing of 0.2 eV. Each energy had a search for lower electronic states. rev-vdW-DF2's also tested for a magnet, and the other methods have spin only where it found one. In a bond or a structure the slab's atoms are marked (s) and the layer's (l), and z is from the slab's highest atom under the layer alone. Atoms count as bonded within 1.22 times the sum of their covalent radii plus 0.1 Å, and hollows of different stacking aren't told apart. Wavenumbers are with the slab held still, so by the reduced mass the stretch of a bond to one of its atoms is too low, by up to about half where that atom is much the lighter. The layer is held still too, so the stretch of a heavy atom's bond to one of its light atoms can be several times too low. The layer's copies are spectators, and whatever the equation names is added to them. Every structure has that same count, which stay whole on the slab but are arranged anew, and its energy is taken against the layer alone, as its own search arranged it, which needn't be the lowest way. What is added can squeeze the spectators into the rest of a small cell, which can cost more than on a wide face at this coverage. Only a metal atom that is added, bare or in a complex, may bond to spectators, and not if one of its ligands is their like. Any other bond to one counts as another species, and so as another step. Whether such a layer would form, or last at a process's temperature, isn't tested here. Each reactant and product is at its lowest found, in a cell of its own with the whole layer. But MoH2Cp2* was sought by landing the free molecule, so a lower form may lie behind a barrier. A path may pass through such a form, and the values still count from the given one.", "the_layer_alone_in_rev-vdW-DF2": {"copies_by_their_bonds": {"H to 3 Mo": 8}}, "search": "The learned potential PET-MAD began 18 scans and 40 guesses with the bonds half made, tried tops in 112 further arrangements of the spectators, and refined the lowest. A further search put DFT's top on the clean face among the spectators. DFT tried only the lowest few paths, and a lower one may exist. Moves between sites, of the spectators too, are taken to be faster than the step.", "known_errors": ["Against 15 barriers of small molecules on Ru, Rh, Ir and NiAl, derived from measurements (three are those of functionals that match molecular beams, one of them RPBE), the mean absolute error was 0.41 eV (46% of the mean size) in rev-vdW-DF2, 0.50 (55%) in r²SCAN+rVV10, 0.35 (39%) in optB88-vdW and 0.16 (18%) in RPBE. On average rev-vdW-DF2 put the 7 from the gas 0.56 eV (77%) too low, the 5 splittings on the surface 0.29 eV (31%) too low and the 3 recombinations 0.28 eV (22%) too high. In rev-vdW-DF2, 29 differences between them of over 0.2 eV (0.87 on average) were 58% off, and 86% had the right sign. So rev-vdW-DF2 missed our pass mark (0.2 eV and 25%, with differences under 50% off and 85% right in sign). RPBE met it. Trends between faces are barely tested. No measured case had a halogen, a precursor or a large ligand, or was on Mo or a silicide.", "In all 26 whole reactions that were checked against tabulated enthalpies (of metal halides, carbonyls and RuO₄), all four methods put the way from the gaseous precursor to the film too far uphill, by a mean 1.6 to 1.9 eV a molecule (47% to 57% of the mean size). Their spread doesn't show this error, and how it's shared among the steps is unknown.", "That check is of clean faces. Among spectators only two values were checked, water's binding among O on Ru and CO's barrier to burning among O on Rh (with 0.44 of a layer, against the measured 0.5), and the mean absolute error was 0.18 eV (20% of the mean size) in rev-vdW-DF2, 0.33 (37%) in r²SCAN+rVV10, 0.18 (21%) in optB88-vdW and 0.27 (30%) in RPBE. These are too few for a pass.", "A lower arrangement may exist. A fragment that is no step's reactant has seldom had such a start.", "Of 161 random states and tops on covered faces, a search twice as long from another seed found one lower by over 0.1 eV for 29 (18%), by 1.12 eV at most, and only a higher one for 25. It found one for 1 of the 2 that had none.", "In 14 random cases with no spin in the narrower cells, VASP's r²SCAN+rVV10 gave the saddles' heights over their two ends within 0.008 eV of this program's on average (1.0% of their mean size), and 0.04 eV at worst."], "outcome": "The top is a saddle that was converged on DFT's forces, with a negative curvature along its mode. DFT relaxations from its two sides gave the structures before and after it. Those could stop at 0.05 eV/Å, so either may be a shelf and no true minimum.", "top_above_the_reactants_eV": {"covered": {"rev-vdW-DF2": 0.92, "r²SCAN+rVV10": 0.93, "optB88-vdW": 0.98, "RPBE": 0.99, "range": "0.07 eV, 7% of their mean size (0.06 eV without RPBE)"}, "clean": {"rev-vdW-DF2": 0.95, "r²SCAN+rVV10": 0.98, "optB88-vdW": 1.02, "RPBE": 1.01}}, "top_above_the_free_molecule_eV": {"covered": {"rev-vdW-DF2": -3.56, "r²SCAN+rVV10": -3.96, "optB88-vdW": -3.28, "RPBE": -1.19, "range": "2.77 eV, 92% of their mean size (0.68 eV without RPBE)", "signs": "agree"}, "clean": {"rev-vdW-DF2": -3.67, "r²SCAN+rVV10": -4.05, "optB88-vdW": -3.4, "RPBE": -1.33}}, "rise_of_the_top_from_the_clean_face_eV": {"rev-vdW-DF2": 0.11, "r²SCAN+rVV10": 0.08, "optB88-vdW": 0.12, "RPBE": 0.14, "range": "0.06 eV, 53% of their mean size (0.04 eV without RPBE)", "signs": "agree"}, "entrance": "PET-MAD pressed the molecule through the layer onto the slab and lifted it off in several ways, and DFT relaxed only the highest point of the lowest one or two, with the height of its centre held and springs that keep its bonds from stretching far, which can raise it. A point whose layer then moved by over 0.8 Å is passed over, so the easiest way in may be lower. It lay 3.2 Å from the slab, and at -0.64 eV against the free molecule in rev-vdW-DF2. So no clear barrier over the gas was seen, but the potential may hide one further in.", "rates": {"about": "By transition-state theory, at kT/h over the highest in free energy of the top and the two sides, with no tunnelling, diffusion or count of equivalent paths. Where two fragments meet, a constant is per site, and is to be multiplied by both coverages. The adsorbate's atoms vibrate harmonically on a rigid slab, with imaginary modes and those under 50 cm⁻¹ raised to that, which understates the entropy of what is loosely bound. They leave out the layer's own vibrations and the entropy of its arrangements. The products apart have no energy here, so no rise to them is counted.", "°C": [200, 300, 400], "forward": {"rev-vdW-DF2_zero_point_change_to_the_top_eV": -0.17, "rev-vdW-DF2_prefactor_over_the_top_at_300_°C_per_s": "7.2e+12", "log10_rate_constant_per_s": {"rev-vdW-DF2": [4.7, 6.2, 7.2], "r²SCAN+rVV10": [4.6, 6.1, 7.2], "optB88-vdW": [4.1, 5.7, 6.8], "RPBE": [4.1, 5.6, 6.8], "range": [0.6, 0.6, 0.4], "range_without_RPBE": [0.6, 0.5, 0.4]}}, "from_the_gas": {"about": "Of an ideal gas that is trapped at every collision, and then either leaves or takes this step, on 15 sites a nm². It assumes a free way to where the path begins, which may be a ready hole in the layer, so the real chance may be orders of magnitude lower.", "collisions_per_site_and_s_at_10_Pa": [5300.0, 4900.0, 4500.0], "log10_chance_per_collision_if_the_way_in_is_free": {"rev-vdW-DF2": [0.0, 0.0, 0.0], "r²SCAN+rVV10": [0.0, 0.0, 0.0], "optB88-vdW": [0.0, 0.0, 0.0], "RPBE": [0.0, 0.0, 0.0], "range": [0.0, 0.0, 0.0], "range_without_RPBE": [0.0, 0.0, 0.0]}}}, "in_rev-vdW-DF2": {"apart": {"MoH2Cp2*": "Mo to 4 Mo; C to 2 Mo (×4); C to 1 Mo; H to 1 Mo (×2)", "H*": "H to 3 Mo"}, "along_the_path": {"before": {"eV_against_the_top_on_the_structures_mesh": -0.85, "parting_C20–H21_Å": 1.1, "bonded": "Mo to 4 Mo; C to 1 Mo (×3); C to 3 Mo; C to 2 Mo; H to 1 Mo (×2)"}, "top": {"eV_against_the_top_on_the_structures_mesh": 0.0, "parting_C20–H21_Å": 1.52, "bonded": "Mo to 4 Mo; C to 1 Mo (×3); C to 2 Mo; C to 3 Mo; H to 1 Mo (×3)"}, "after": {"eV_against_the_top_on_the_structures_mesh": -0.86, "parting_C20–H21_Å": 3.0, "bonded": "Mo to 4 Mo; C to 1 Mo (×3); C to 2 Mo; C to 3 Mo; H to 3 Mo; H to 1 Mo (×2)"}}, "at_the_top": {"bonds_to_the_slab_Å": {"Mo1–Mo(s)": [2.69, 2.71, 2.86, 3.26], "C12–Mo(s)": [2.23], "C14–Mo(s)": [2.45], "C16–Mo(s)": [2.28], "C18–Mo(s)": [2.25, 2.52], "C20–Mo(s)": [2.12, 2.35, 2.54], "H21–Mo(s)": [1.85], "H22–Mo(s)": [1.89], "H23–Mo(s)": [1.93]}, "own_bonds_Å": {"Mo1–C2": 2.36, "Mo1–C4": 2.34, "C2–C4": 1.43, "Mo1–C6": 2.31, "C4–C6": 1.43, "Mo1–C8": 2.31, "C6–C8": 1.44, "Mo1–C10": 2.34, "C2–C10": 1.43, "C8–C10": 1.43, "Mo1–C12": 2.38, "Mo1–H13": 2.04, "C12–H13": 1.16, "C12–C14": 1.5, "C14–C16": 1.43, "C16–C18": 1.44, "C12–C20": 1.5, "C18–C20": 1.49, "Mo1–H22": 1.85, "Mo1–H23": 1.88}, "bader_charge_e": -1.55, "bader_charges_e": {"Mo1": 0.86, "C2": -0.17, "C4": -0.12, "C6": -0.14, "C8": -0.14, "C10": -0.11, "C12": -0.31, "C14": -0.18, "C16": -0.14, "C18": -0.28, "C20": -0.44}, "work_function_eV": {"the_layer_alone": 4.85, "with_it": 3.99}, "wavenumbers_cm-1": "1125i 52 65 84 102 126 151 158 213 254 293 324 338 338 351 397 476 505 566 573 580 618 638 725 740 746 775 782 795 805 815 839 845 864 869 884 924 962 963 988 990 1017 1028 1042 1046 1063 1094 1098 1152 1174 1226 1230 1286 1309 1323 1340 1346 1390 1399 1523 2386 2816 2893 3070 3108 3130 3136 3143 3151", "to_the_nearest_spectators_Å": ["H23–H(l) 3.19", "H5–H(l) 3.20", "H11–H(l) 3.23"], "structure_Å": "Mo1 0.00 0.00 2.10; C2 1.86 -1.23 2.87; H3 2.64 -1.77 2.30; C4 1.97 0.11 3.35; H5 2.77 0.81 3.11; C6 0.85 0.36 4.21; H7 0.66 1.28 4.75; C8 0.05 -0.83 4.25; H9 -0.86 -0.98 4.83; C10 0.68 -1.81 3.42; H11 0.33 -2.82 3.23; C12 -2.13 1.07 2.08; H13 -1.40 1.20 2.97; C14 -3.40 0.31 2.32; H15 -3.40 -0.70 2.75; C16 -4.50 1.20 2.44; H17 -5.46 0.98 2.91; C18 -4.09 2.47 1.90; H19 -4.58 3.44 2.16; C20 -2.65 2.38 1.55; H21 -1.52 3.40 1.61; H22 -1.30 -1.26 1.72; H23 0.43 1.77 1.64; Mo(s) 2.07 -1.41 0.01; Mo(s) 1.23 1.15 0.00; Mo(s) -0.64 -1.56 -0.02; Mo(s) -1.53 1.08 -0.07; Mo(s) -4.30 1.04 0.17; Mo(s) -5.19 3.68 -0.03; Mo(s) -2.32 3.76 -0.02; H(l) 1.78 4.60 1.09; H(l) 5.19 0.21 1.11; H(l) 1.59 -4.90 1.11"}}, "doubts": ["Some of these results are doubtful; see the notes after them."], "notes_on_the_results": {"doubts": ["MoH2Cp2* has a ring that lies on the surface, and holds its Mo by only one carbon, so it's well on the way to splitting.", "MoH2Cp2* on the clean face has a ring that lies on the slab, and holds its Mo by only one carbon, so it's well on the way to splitting.", "In rev-vdW-DF2 2 of 5 starts of MoH2Cp2* on the clean face didn't stay as they were. The lowest of those became MoH2(cyclo[CCHCHCHCH])(Cp)* + H*, 0.69 eV below the given state, which may be short-lived.", "On PET-MAD 19 of 64 starts of MoH2Cp2* on the clean face broke up, so it may split as it lands. Its state is only the lowest that stayed whole."]}, "run_times": ["a search for a fragment's layers with the learned potential PET-MAD (142 atoms): 2,122 s on 16 vCPUs (AMD EPYC).", "anneals by molecular dynamics, and relaxations with a learned potential, and not DFT (108 atoms): 107 s on one shared H100.", "relaxations with a learned potential, and not DFT (108 atoms): 2 s on one shared H100.", "rev-vdW-DF2 relaxation of a slab in our DFT code, 4 runs (108 atoms): 71 to 119 s each on 16 vCPUs (AMD EPYC).", "rev-vdW-DF2 single point on a slab in our DFT code, with a search for lower electronic states, 2 runs (108 atoms): 48 to 314 s each on 16 vCPUs (AMD EPYC).", "a search for a fragment's poses with the learned potential PET-MAD (123 atoms): 732 s on 16 vCPUs (AMD EPYC).", "a search for a step's saddles with the learned potential PET-MAD, 3 runs (123 to 131 atoms): 453 to 2,419 s each on 16 vCPUs (AMD EPYC).", "a search for a fragment's poses among spectators with the learned potential PET-MAD (131 atoms): 1,332 s on 16 vCPUs (AMD EPYC).", "rev-vdW-DF2 search for a saddle and its ends in our DFT code, with the learned potential PET-MAD choosing the steps, 3 runs (131 atoms): 1,154 to 2,484 s each on 16 vCPUs (AMD EPYC, Intel Xeon).", "a run of our DFT code that needed more memory, 2 runs (108 to 131 atoms): 444 to 839 s each on 16 vCPUs (AMD EPYC).", "rev-vdW-DF2 single point on a slab in our DFT code, with a search for lower electronic states, 2 runs (108 to 131 atoms): 205 to 840 s each on 32 vCPUs (AMD EPYC, Intel Xeon).", "r²SCAN+rVV10 single point on a slab in our DFT code, with a search for lower electronic states, 2 runs (108 to 131 atoms): 216 to 366 s each on 16 vCPUs (AMD EPYC, Intel Xeon).", "optB88-vdW single point on a slab in our DFT code, with a search for lower electronic states, 2 runs (108 to 131 atoms): 85 to 115 s each on 16 vCPUs (AMD EPYC).", "RPBE single point on a slab in our DFT code, with a search for lower electronic states, 2 runs (108 to 131 atoms): 67 to 324 s each on 16 vCPUs (AMD EPYC, Intel Xeon).", "rev-vdW-DF2 force constants of an adsorbate by finite differences in our DFT code, 4 runs (131 atoms): 836 to 2,239 s each on 16 vCPUs (AMD EPYC, Intel Xeon)."]}